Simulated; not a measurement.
{"formula": "Sc3Pt4Zn", "space_group": "P4/mmm", "property": "orbital make-up of the electronic states", "method": {"name": "r²SCAN, with Löwdin's projections of the states", "program": "our DFT code", "known_error": "In our tests on 61 crystals, our DFT code and VASP agreed within 0.05 eV on a centre and 1 point on a share nine times in ten, but another choice of orbitals often changes a share by 10 to 60% of itself, and typically moves a centre by 0.1 eV, or by 0.3 for an early metal's d and 0.7 for a metal's p."}, "notes": ["Our DFT code projects the states on free atoms' orbitals, made orthogonal by Löwdin's method, and our own script averages over energy, so counts and shares are approximate.", "A shell's centre is the mean energy of the middle 80% of its filled states, over all its element's atoms, and its marks are the means around their 10% and 90% points. Its count includes its share of the bonds, so a formally empty shell has one too.", "In our tests against measurement (in arXiv:1505.05245 and arXiv:2007.11150), r²SCAN put the d states of Zn and Cd 1.6 to 3.2 eV too high.", "Energies are from the Fermi level, and states are counted down to −12 eV, or −17 for Sc 3d and Zn 3d. A shell may have gaps between its marks, so its centre is a mean and needn't be a level. Weight in a distant band can pull a mark far out, and the centre too.", "Densities of states are of both spins, and are converged to about 5%, except beside narrow peaks and in dips. Those at the Fermi level are averaged over about 0.1 eV, so beside a steep edge they take in its tail.", "The rest of the states lies in shells that aren't named, such as most elements' outer s, or in no orbital, as between the atoms. Most metals' empty p shells aren't projected on, so their neighbours' counts and shares take in part of that weight.", "The d shell of Sc is wide enough to take in part of the neighbours' states, so its weight in the filled states and at the Fermi level can be too high.", "These states are calculated without spin–orbit coupling, which would split Pt 5d."], "structure": {"cell": {"a": 3.367, "c": 11.837}, "sites": [["Sc", "1a", 0, 0, 0], ["Sc", "2g", 0, 0, 0.2624], ["Pt", "2h", 0.5, 0.5, 0.1286], ["Pt", "2h", 0.5, 0.5, 0.3842], ["Zn", "1b", 0, 0, 0.5]], "relaxed_in": "r²SCAN", "starting_structure": "a calculated one from the Alexandria database"}, "values": {"filled_shells": {"Sc 3d": {"electrons_per_atom": 1.8, "centre_eV": -3.15, "lower_mark_eV": -5.5, "upper_mark_eV": -0.5}, "Pt 5d": {"electrons_per_atom": 9.1, "centre_eV": -3.84, "lower_mark_eV": -5.3, "upper_mark_eV": -2.3}, "Zn 3d": {"electrons_per_atom": 10.0, "centre_eV": -7.75, "lower_mark_eV": -7.9, "upper_mark_eV": -7.0}}, "states_at_the_fermi_level_per_eV_per_atom": 0.4, "mean_states_per_eV_per_atom_in_ranges_from_the_fermi_level": {"−1.5 to 0 eV": 0.34, "−0.3 to 0 eV": 0.35, "0 to 0.3 eV": 0.46, "0 to 1.5 eV": 0.74}, "shares_at_the_fermi_level_percent": {"Sc 3d": 41, "Pt 5d": 22, "the rest": 37}, "states_at_the_fermi_level_per_eV_per_atom_of_its_element": {"Sc 3d": 0.43, "Pt 5d": 0.17, "Zn 3d": 0.005}}, "ground_state": {"method": "r²SCAN", "program": "our DFT code", "energy_above_hull_meV_per_atom": 27, "magnetic_order": "none"}, "notes_on_the_results": {"notes": ["Within 1.5 eV of the Fermi level the density of states, per eV and atom and averaged over about 0.1 eV, is highest (0.99) at +1.25 eV. Within 1.5 eV of the Fermi level it is lowest (0.30) at −0.70 eV."]}, "run_times": {"this_property": ["Our DFT code, r²SCAN single point with density of states (8 atoms, 363 k-points, 2,400-point k-mesh for the density of states): 15 s on 16 vCPUs (AMD EPYC)."]}}